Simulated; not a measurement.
{"formula": "CaTi2O4", "space_group": "Cmcm", "property": "relaxed structure and formation energy", "method": {"name": "r²SCAN+U (U = 1.4 eV on Ti)", "program": "dft", "known_error": "On oxides and halides with a U in our tests, it missed measured formation enthalpies by 0.03 eV per atom and volumes by 1% on average. Its competing phases and elements may have used one too. Put on one zero, their energies agreed within 0.13 meV per atom in nine of ten, but about one magnetic run in fifty ended in another state."}, "notes": ["A learned potential took the relaxation's first steps, and DFT finished it. No distortion of lower symmetry was looked for, except any that an order of spins or orbitals brings, so the crystal may be unstable against one.", "The hull is built from a list of measured and predicted phases of these elements, in the same method. Most of those were relaxed by a learned potential and then loosely by DFT, which in a few left the potential's cell as it was.", "The energies of the metals with a U, and of O₂, F₂ and Cl₂, each have a shift that is fitted to measured formation enthalpies.", "A label such as O1 counts that element's sites, in the structure's order.", "The formation energy is relative to fcc Ca, Ti's fitted energy and O₂'s fitted energy.", "Its gap is called direct or indirect in the zone of the magnetic cell, which is twice as large as the crystal's primitive cell and folds its bands.", "In our tests on six oxides and oxyhalides of Ti or V with one d electron, the gap in r²SCAN with a U was 0.1 to 0.7 eV too narrow in three, but about 0.8 too wide in the three whose measured gaps are only 0.1 to 0.2 eV.", "r²SCAN+U can choose the wrong magnetic order, or give one to a crystal that really has none.", "A U can give moments to a compound with one d electron that really has none, as it does the metal SrVO₃, and VO₂, whose ions really pair."], "caution": "Some of these results are doubtful; see the notes after them.", "values": {"formation_energy_eV_per_atom": -3.282, "energy_above_hull_meV_per_atom": 0, "band_gap_eV": 1.26, "gap_is_direct": true, "least_direct_gap_eV": 1.26, "density_g_per_cm3": 4.28, "volume_Å3_per_atom": 11.06, "magnetic_order": "antiferromagnetic", "kind_of_order_is_decided_in_this_method": true, "net_moment_μB_per_formula_unit": 0.0, "dimensions_of_bonding": 3, "is_polar": false, "nearest_neighbours_Å": {"Ti–O": 1.96, "Ca–O": 2.33}, "neighbours": {"Ca": "8 O (2 at 2.33, 4 at 2.39 and 2 at 2.75 Å) [1 more O at 3.27 Å]", "Ti": "6 O at 1.96 to 2.15 Å [TiO₆ octahedron, angles 81 to 94°]", "O1": "4 Ti at 2.15 Å and 2 Ca at 2.75 Å", "O2": "2 Ti at 1.96 Å (136° apart) and 2 Ca at 2.33 Å", "O3": "3 Ti (1 at 1.99 and 2 at 2.13 Å) and 2 Ca at 2.39 Å"}, "shortest_distances_of_other_pairs_Å": {"Ti–Ti": 2.97, "Ca–Ca": 3.09, "Ca–Ti": 3.13}, "lowest_mixture_of_other_formulas": [{"formula": "CaTiO3", "space_group": "Pnma", "share_of_atoms": 0.714, "formation_energy_eV_per_atom": -3.455, "structure_is_from": "the Materials Project"}, {"formula": "Ti2O3", "space_group": "Immm", "share_of_atoms": 0.238, "formation_energy_eV_per_atom": -3.146, "structure_is_from": "OQMD"}, {"formula": "Ti", "share_of_atoms": 0.048}], "energy_above_that_mixture_meV_per_atom": -65}, "measured": ["Measured at an unlisted temperature: a = 3.136 Å, b = 9.727 Å and c = 9.976 Å (source paper unknown; COD 1008153). The relaxed volume is 1.8% larger. In the measured cell, the relaxed fractional coordinates put every atom within 0.11 Å of its measured place.", "Measured: volume 10.87 Å³/atom (diffraction)."], "structure": {"cell": {"a": 3.094, "b": 10.025, "c": 9.986}, "sites": [["Ca", "4c", 0, 0.1142, 0.25], ["Ti", "8f", 0, 0.368, 0.0678], ["O", "4a", 0, 0, 0], ["O", "4c", 0, 0.4408, 0.25], ["O", "8f", 0, 0.2722, 0.6072]], "relaxed_in": "r²SCAN+U (U = 1.4 eV on Ti)", "before_relaxation": {"source": "a measured one from the Crystallography Open Database", "space_group": "Cmcm", "cell": {"a": 3.136, "b": 9.727, "c": 9.976}, "sites": [["Ca", "4c", 0, 0.116, 0.25], ["Ti", "8f", 0, 0.374, 0.065], ["O", "4a", 0, 0, 0], ["O", "4c", 0, 0.44, 0.25], ["O", "8f", 0, 0.264, 0.6]]}}, "notes_on_the_results": {"notes": ["Through its 8 O, Ca shares faces with 2 Ca, edges with 10 Ti, and corners with 2 Ca and 4 Ti. Through its 6 O, Ti shares edges with 5 Ca and 5 Ti, and corners with 2 Ca and 3 Ti (Ti–O–Ti 136 to 180°).", "Only estimates put some other structures of this formula higher, so one may still be lower. They rest on stored DFT results in the DFT code's r²SCAN+U+rVV10, shifted by a fit to the scale of the DFT code's r²SCAN+U. Only the shift depends on structures that a learned potential relaxed. The nearest are in space groups Pnma and Pmmn, and are estimated to lie about 35 and 60 meV per atom higher.", "The relaxed crystal is itself among the listed phases, one from the Materials Project, and the Materials Project or the COD lists a sample in its space group.", "The lowest calculated mixture of competing phases rests on the fitted energy of Ti, with which that metal's compounds are usually off by 0.1 eV for each of its atoms, and seldom by over 0.3. Alloys and other metal-rich compounds of Ti are left out in r²SCAN+U, and one of them might lower the mixture.", "Occupations of the d shells' natural orbitals, out of 1 for each spin, with U = 1.4 eV on Ti: Ti, majority 0.95, 0.26, 0.18, 0.13, 0.12 and minority 0.23, 0.18, 0.11 × 2, 0.10.", "The electrons with a U may settle in several states, and this is the lowest that a search found in this cell."]}, "run_times": {"relaxation_and_ground_state": ["r²SCAN+U single point, 8 runs: from 10 s (14 atoms, 180 k-points, light settings) to 30 s (14 atoms, 80 k-points, spin-polarised) on 4 vCPUs, summing to 2.9 min.", "r²SCAN+U single point, 14 runs (spin-polarised): from 7 s (14 atoms, 180 k-points, light settings) to 21 s (28 atoms, 120 k-points) on 16 vCPUs (AMD EPYC), summing to 3.0 min.", "r²SCAN+U search for the lowest filling of the orbitals, 2 runs (spin-polarised, light settings): 30 s (28 atoms, 12 k-points) and 89 s (14 atoms, 24 k-points) on 4 vCPUs (AMD EPYC).", "r²SCAN+U relaxation, 3 runs (spin-polarised): from 14 s to 18 s (both of those: 28 atoms, 40 k-points, 6 steps) on 16 vCPUs (AMD EPYC), summing to 50 s.", "r²SCAN+U single point with band energies, 2 runs (28 atoms, 120 k-points, spin-polarised): 16 s (bands at 11 k-points) and 30 s (bands at 94 k-points) on 16 vCPUs (AMD EPYC).", "Together these used 93 vCPU-minutes."]}}